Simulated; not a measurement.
{"formula": "BeO", "space_group": "Pm-3n", "property": "band gap under pressure", "method": {"name": "r²SCAN, from cells of slightly less and more volume with the shape and atoms relaxed, at 0 K", "program": "dft", "known_error": "In our tests of r²SCAN on nine mostly stiff crystals without moments, the gap's dE/d ln V was on average 1.0 eV from the measured one and its dE/dP 7 meV per GPa, though a soft crystal's error per GPa can be many times that."}, "notes": ["The remaining notes are on the crystal's structure and ground state.", "The gap in r²SCAN is typically 20 to 30% too narrow, by our tests."], "caution": "The crystal's structure or ground state is in some doubt; see the notes after the results.", "structure": {"cell": {"a": 4.642}, "sites": [["Be", "6c", 0.25, 0, 0.5], ["O", "6d", 0.25, 0.5, 0]], "relaxed_in": "r²SCAN", "starting_structure": "a calculated one from the Alexandria database"}, "values": {"gap_slope_with_pressure_meV_per_GPa": 18.8, "gap_slope_with_log_volume_eV": -3.39, "least_direct_gap_slope_with_log_volume_eV": -3.39, "hydrostatic_bulk_modulus_GPa": 180}, "measured": ["Measured on BeO (P63mc): bulk modulus 220.1 GPa (298 K, isothermal).", "Measured on BeO (hexagonal, P63mc): bulk modulus 224.4 GPa (from single-crystal elastic constants)."], "ground_state": {"method": "r²SCAN", "program": "dft", "energy_above_hull_meV_per_atom": 114, "band_gap_eV": 5.8, "magnetic_order": "none"}, "notes_on_the_results": {"notes": ["With 2% less and more volume (steps of 0.02 in ln V), and the shape and atoms relaxed, the pressure changes by +3.74 and −3.47 GPa, which is a bulk modulus of 180 GPa.", "The r²SCAN gap changes by +67 meV when squeezed and by −68 meV when stretched, so dE/d ln V is −3.39 eV and dE/dP is 18.8 meV per GPa.", "The gap stays direct, so the least direct gap has nearly the same slope.", "The remaining notes are on the crystal's structure and ground state.", "The crystal lies 114 meV per atom above another structure of this formula, a measured one (COD 9008861) in space group P6_3mc."]}, "run_times": {"this_property": ["r²SCAN relaxation in a fixed cell, 3 runs (12 atoms, 500 k-points, 1 step): 12 to 14 s each on 4 vCPUs (Intel Xeon), summing to 40 s.", "r²SCAN single point with band energies, 3 runs (12 atoms, 5×5×5 k-mesh, bands at 19 k-points): 8 s each on 4 vCPUs (Intel Xeon), summing to 24 s.", "Together these used 4.3 vCPU-minutes."]}}